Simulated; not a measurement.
{"formula": "YSi2", "space_group": "P6/mmm", "property": "barrier to an atom's migration", "of": {"atom": "Si", "mechanism": "vacancy", "path": "the easiest"}, "method": {"name": "r²SCAN in a supercell, on paths from nudged elastic bands in the learned potential PET-MAD", "program": "The DFT code, with UPET 0.3.1 and ASE 3.30 for the paths", "known_error": "For vacancies in eight pure metals in our tests, plain r²SCAN missed measured barriers by 0.12 eV on average."}, "notes": ["The barrier is the least energy, above the lowest form of one isolated vacancy, at which the hops that were found join into an endless path. The energy to make the vacancy, its binding to other defects, and zero-point motion are left out.", "The supercell has 54 atoms and repeats every 10.7 Å, with the crystal's lattice held. The vacancy is neutral, since the crystal is a metal.", "The potential's own values come from structures that the learned potential PET-MAD relaxed and DFT didn't. The potential was trained on r²SCAN.", "Only hops between Si's own sites were tried, though in an alloy a path through another element's may be lower.", "Fixed settings of the search for hops, unless a run says otherwise: BFGS relaxes the defect's forms to 0.015 eV/Å or for 150 steps, whichever comes first. A band starts with 5 to 9 images between its ends, and has springs of 1 eV/Å² and the improved tangent. FIRE moves it to 0.3 eV/Å or for 25 steps, and then, with its top image climbing and looser limits for the others, to 0.04 eV/Å or for 80 steps. A band that passes a resting place is split there. A top image that hasn't settled is then moved on its own, by BFGS. A hop is given up if its ends relax to other places, if over 0.12 eV/Å is left on its top image, or if an atom jumps over 2.2 Å between images. In a larger cell BFGS relaxes each form and saddle to 0.01 eV/Å or for 110 steps, with a saddle kept from moving along its band. Any band still running 120 minutes into the search is stopped, and so is any relaxation at 180 minutes.", "Fixed settings of DFT's correction of a hop: it takes up to 10 quasi-Newton steps, which start from the potential's force constants and move no atom over 0.2 Å. They end once the next is predicted to change the energy by under 0.02 eV, or 0.06 after the last that is allowed, and that change is added. A saddle whose first forces reach 0.15 eV/Å (rms) is also tested by a step off it, if any step is left.", "The remaining notes are on the crystal's structure and ground state.", "A real form can lie above another if it is made at high pressure or temperature. DFT can also misrank two forms, as r²SCAN puts rutile above anatase, and hcp Co above bcc."], "caution": "Some of these results are doubtful; see the notes after them.", "values": {"barrier_eV": 0.25, "path_crosses_the_crystal": "in the ab plane", "hops_calculated_in_DFT": [{"between": "two Si sites", "length_Å": 2.35, "direction": "along ⟨1 −1 0⟩", "saddle_above_the_lowest_form_eV": 0.25}], "neighbours_of_the_moving_atom": {"at_the_limiting_saddle": "4 Si at 2.78 Å and 4 Y at 2.92 Å", "nearest_other_atom_there": "Y at 4.07 Å", "nearest_Si_there_had_they_not_moved": "3.11 Å", "nearest_Si_when_it_is_on_its_lattice_site": "3 at 2.35 Å"}, "by_the_learned_potential_alone": {"barrier_without_size_correction_eV": 0.05, "energies_along_the_limiting_hop_without_size_correction_eV": [0.0, 0.02, 0.04, 0.05, 0.04, 0.03, 0.01], "limiting_hop_bows_by_Å": 0.0}}, "structure": {"cell": {"a": 4.066, "c": 4.002}, "sites": [["Y", "1a", 0, 0, 0], ["Si", "2d", "1/3", "2/3", 0.5]], "relaxed_in": "r²SCAN", "starting_structure": "a calculated one from the Materials Project"}, "ground_state": {"method": "r²SCAN", "program": "dft", "energy_above_hull_meV_per_atom": 96, "magnetic_order": "none"}, "notes_on_the_results": {"notes": ["The barrier isn't corrected for the strain between the defect and its periodic copies, which is often worth 0.1 eV. The potential's correction, from a cell of 324 atoms (17.5 Å), wasn't applied, since the potential is too far from r²SCAN here.", "On the potential's vacancy and saddle, r²SCAN found forces of 0.10 eV/Å (rms). Relaxing them in r²SCAN moved atoms by up to 0.15 Å. That took 2 steps for the vacancy and 1 step for the saddle.", "No barrier is given for all three directions, since the lowest path that was found between Si's own sites needs a hop of 4.00 Å, while Y's lie 3.08 Å from them, so that a cycle of jumps through those, which isn't tried, may be lower.", "In the supercell the potential has 0.05 eV for the saddle that limits its own easiest path, and on the same structures, with no atom moved, a second potential, PET-OMat, has 0.04 eV.", "The search follows a limited number of forms and hops, and can miss a lower path. Of 5 candidate hops, 2 were followed to a saddle.", "The remaining notes are on the crystal's structure and ground state.", "Another structure of this formula, one from the Materials Project in space group I4_1/amd, lies 17 meV per atom below the crystal."]}, "run_times": {"this_property": ["The learned potential PET-MAD, relaxations and nudged elastic bands for a vacancy's hops (53 atoms, at least 2 paths, minima and saddles relaxed again with 323 atoms): 2.4 min on 16 vCPUs (AMD EPYC).", "The learned potential PET-MAD, finite-difference Hessian to precondition DFT's steps, 2 runs (53 atoms): 44 to 45 s each on 4 vCPUs (AMD EPYC).", "r²SCAN single point, 5 runs (53 atoms, 4×4×4 k-mesh): 25 to 55 s each on 16 vCPUs, summing to 2.7 min.", "Together these used 88 vCPU-minutes."]}}